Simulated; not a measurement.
{"stack_from_the_bottom_up": "Cu(111) | 4 atomic planes of Ti(0001) | Cu(111)", "subject": "The electrical resistance and the adhesion of a thin crystalline layer between two conductors, as at the floor of a via in a chip's wiring.", "series": ["Conductors on both sides of 4 atomic planes of Ti(0001) (what changes is the conductor, and with it the match of the lattices)", "Cu(111) | 4 atomic planes of Ti(0001) | another conductor (what changes is that conductor, and with it the match of the lattices)", "Films of Ti(0001) between two crystals of Cu(111) (what changes is the film's thickness)", "Liners between two crystals of Cu(111) (what changes is the liner, which is one sheet, a film of about 1 nm, or a few such films)"], "method": {"structure": "Plane-wave PAW r²SCAN in our DFT code, at 0 K, with a smooth cutoff centred on 450 eV and no spin–orbit coupling. The slab has 52 atoms and 22 Å², with vacuum beyond it and a dipole correction. Its crystals share one plane lattice, at which each bulk was relaxed along the normal. Each lead's outer planes keep that bulk's spacing, and the upper ones move as one block. The rest was relaxed with 36 k-points in the plane and 0.2 eV of Gaussian smearing, without spin.", "search": "The learned potentials PET-MAD-XS and PET-MAD proposed forms, in 360 relaxations and short anneals. Those varied each crystal's translation and twin, and the number of each lead's atoms at its face (by whole formula units), which come from or go to its bulk. 2 of 2 independent searches ended within 0.01 J/m² of PET-MAD's lowest. r²SCAN relaxed 6 forms, and the lowest that kept both leads' crystals whole is given. The faces, their terminations and orientation, and the repeat were chosen, and not searched. The interfaces were kept sharp, so mixing and reaction weren't tried.", "resistance": "Landauer transmission at zero bias between two semi-infinite perfect crystals, from plane-wave PAW DFT in our DFT code, in r²SCAN, PBEsol and LAK (the meta-GGA of Lebeda, Aschebrock and Kümmel), all on one structure. The junction's potential comes from a slab of 92 atoms, with about 15 Å or more of each crystal, k-points that span 38 Å or more, a Gaussian smearing of 0.1 eV and no search for lower electronic states. Each crystal's potential comes from a bulk run of its own. The plane waves fade out smoothly around 450 eV in r²SCAN, 360 eV in PBEsol and 570 eV in LAK. The conductance per area, G, is averaged over the electrons' energies at 300 K, with the atoms at rest, and is summed over 244 inequivalent k-points in r²SCAN, on a fixed mesh of 22×22. With G₁ and G₂ the perfect crystals' ballistic conductances, the specific resistance is 1/G − (1/G₁ + 1/G₂)/2, a formula that takes the arriving electrons' directions to be randomised. 1 fΩ m² is 10⁻¹⁵ Ω m².", "adhesion": "The work of adhesion parts two materials. A bare lead is left with a perfect, pure face, for which any atoms come from or go to its bulk, and a film stays on its other side. The stack has the same layers from both ends, so only its upper side was parted. Each half keeps the stack's plane lattice, and was shaken and relaxed by r²SCAN, with no search for reconstructions. The energies are single points with 80 k-points and 0.15 eV of smearing, extrapolated to none, each with a search for lower electronic states, which tries other magnetic orders in r²SCAN only. PBEsol and RPBE use r²SCAN's structures, scaled evenly to their own mean volume of the two leads."}, "checks_and_errors": {"resistance": "This method missed its lab check. On sharp joins of 27 pairs of elemental metals, the main method differed from the resistances measured in cold, mostly sputtered multilayers by a factor of 1.8 on average, with 16 too high, and several off by over threefold. A magnet counted by a quarter of the sum of its two spins' resistances. Without the 4 pairs that mix most in those samples the mean factor was 1.6. Where two pairs' measurements differ by over 75%, it ordered them rightly 83% of the time. Through a layer of h-BN it was many orders of magnitude under the one measurement, whose transferred sheet may not have been in clean contact. We found no usable measurement for a conducting liner, a residue or a compound's join. As a second code, SIESTA with TBtrans repeated 88 of our smaller junctions in PBEsol, on the same structures and by the same formula. Of those, 53 had a liner or residue, and 81 were drawn at random. It gave no result on 2 more. It hadn't finished 2 more. Our DFT code's whole resistance differed from SIESTA's by a median 1.9%, and by at most 17%.", "adhesion": "Works of adhesion missed our lab check, on 12 similar pairs, nearly all with Cu. Clean cells at 0 K differed from the measurements, most of which were made hot, by 99% of their size on average (10 too high).", "our_tests_of_these_stacks": "In 12 stacks, longer leads with refined k-points moved the resistance by under 4%, but by 9% through graphene. In eight, denser k-points moved the work by under 1%. Relaxing 4 Å more of each lead moved the work by up to 3%, and the resistance by up to 4% in six joins and by 5, 9 and 21% through three crystalline films. In 11 such stacks drawn at random, a search of twice the effort from another seed found a form over 0.01 J/m² lower once, by 0.08 J/m². The match matters more: Mo(001) | TiN(001) | Mo(001) had about three times the resistance and twice the adhesion with Mo[100] along TiN[110], atom for atom, as with their cube axes aligned, at 8:9 cells.", "limits": "The film has no vacancies or grain boundaries, and its atoms are at rest, so it lacks a real film's own resistivity, and its resistance needn't rise with its thickness. A real liner is often amorphous, off its formula or oxidised. A small repeat has no widely spaced misfit dislocations, and fixes the crystals' orientation and strain."}, "layers_in_r²SCAN": {"lower Cu": {"crystal": "fcc", "surface_cells": 4, "principal_strains_in_the_plane_percent": [0.2, 0.2], "strain_along_the_normal_percent": -0.1}, "Ti": {"crystal": "hcp", "surface_cells": 3, "principal_strains_in_the_plane_percent": [-0.4, -0.4], "height_from_its_lowest_atom_to_its_highest_A": 6.89, "mean_and_largest_distance_of_an_atom_from_its_crystal's_site_A": [0.06, 0.07], "least_angle_between_its_closest_rows_and_those_of_the_crystal_below_deg": 30}, "upper Cu": {"crystal": "fcc", "surface_cells": 4, "principal_strains_in_the_plane_percent": [0.2, 0.2], "strain_along_the_normal_percent": -0.1, "least_angle_between_its_closest_rows_and_those_of_the_crystal_below_deg": 30, "orientation": "the lower lead's, turned by 180° about the normal"}, "atoms_added_to_the_lower_and_the_upper_lead's_perfect_face": [0, 0]}, "resistance": {"by_method": {"r²SCAN": {"specific_resistance_fOhm_m2": 4.98, "conductance_per_fOhm_m2": 0.1703, "perfect_crystal's_ballistic_conductance_per_fOhm_m2": 1.12, "percent_of_channels_reflected": 84.8, "change_in_the_resistance_on_every_other_k_point_percent": -5.9}, "PBEsol": {"specific_resistance_fOhm_m2": 4.11, "conductance_per_fOhm_m2": 0.1997, "perfect_crystal's_ballistic_conductance_per_fOhm_m2": 1.12, "percent_of_channels_reflected": 82.1, "change_in_the_resistance_on_every_other_k_point_percent": -1.6}, "LAK": {"specific_resistance_fOhm_m2": 5.56, "conductance_per_fOhm_m2": 0.1549, "perfect_crystal's_ballistic_conductance_per_fOhm_m2": 1.11, "percent_of_channels_reflected": 86.1, "program's_estimate_of_the_k_sum's_error_in_the_conductance_percent": 0.8}}, "range_across_methods_as_percent_of_their_mean": 29.6, "what_it_adds_to_a_via_of_10_by_10_nm_in_r²SCAN_ohm": 49.8}, "adhesion": {"Ti | upper Cu": {"work_of_adhesion_J_m2": {"r²SCAN": 3.36, "PBEsol": 3.64, "RPBE": 2.73}, "work_functions_of_the_parted_faces_in_r²SCAN_eV": {"lower half": 3.99, "upper half": 4.84}}}, "other_low_forms": [{"r²SCAN_energy_over_the_given_form_J_m2": 0.012, "r²SCAN_specific_resistance_fOhm_m2": 4.85}], "bonds_and_charges_in_r²SCAN": {"lower Cu | Ti": {"spacing_of_the_two_first_layers_A": 2.27, "their_ranges_of_heights_A": [0.09, 0.01], "pairs_of_the_two_materials": {"Cu-Ti": {"shortest_A": 2.49, "within_3.32_A": {"per_nm2": 54.0, "mean_A": 2.88}}}, "atoms_at_the_interface": {"lower Cu": {"Cu": {"atoms": 4}}, "Ti": {"Ti": {"atoms": 3}}}}, "Ti | upper Cu": {"spacing_of_the_two_first_layers_A": 2.27, "their_ranges_of_heights_A": [0.01, 0.08], "pairs_of_the_two_materials": {"Ti-Cu": {"shortest_A": 2.49, "within_3.32_A": {"per_nm2": 54.0, "mean_A": 2.88}}}, "atoms_at_the_interface": {"Ti": {"Ti": {"atoms": 3}}, "upper Cu": {"Cu": {"atoms": 4}}}}, "the leads' deeper relaxed planes": {"lower Cu": {"Cu": {"atoms": 8}}, "upper Cu": {"Cu": {"atoms": 8}}}}, "notes": ["r²SCAN found moments of up to 1.4 μB in the lower half, counting the slab's far faces.", "PBEsol found moments of up to 0.3 μB in the lower half, counting the slab's far faces.", "RPBE found moments of up to 1.1 μB in the lower half, counting the slab's far faces."], "structure": {"about": "The relaxed slab. Its first 8 atoms and its next 8 are perfect crystal, which the lower and the upper lead continue.", "cell_A": [[5.0661, 0.0, 0.0], [-2.533, 4.3874, 0.0], [0.0, 0.0, 42.0]], "atoms_A": [["Cu", 0.0, 2.925, 8.562], ["Cu", 1.267, 0.731, 8.562], ["Cu", 2.533, 2.925, 8.562], ["Cu", 3.8, 0.731, 8.562], ["Cu", -1.267, 3.656, 6.5], ["Cu", 0.0, 1.462, 6.5], ["Cu", 1.267, 3.656, 6.5], ["Cu", 2.533, 1.462, 6.5], ["Cu", 0.846, 1.495, 32.405], ["Cu", -0.421, 3.688, 32.405], ["Cu", 3.379, 1.495, 32.405], ["Cu", 2.112, 3.688, 32.405], ["Cu", -0.421, 2.226, 34.467], ["Cu", 0.846, 0.032, 34.467], ["Cu", 2.112, 2.226, 34.467], ["Cu", 3.379, 0.032, 34.467], ["Cu", 3.7, 0.726, 14.759], ["Cu", 2.603, 3.027, 14.749], ["Cu", 1.279, 0.742, 14.836], ["Cu", 0.065, 2.837, 14.766], ["Cu", 2.532, 1.483, 12.681], ["Cu", 1.28, 3.661, 12.677], ["Cu", 0.008, 1.447, 12.684], ["Cu", -1.23, 3.672, 12.68], ["Cu", 1.269, 2.196, 10.616], ["Cu", 2.544, 0.006, 10.614], ["Cu", -1.261, 2.198, 10.622], ["Cu", 0.008, 0.0, 10.615], ["Ti", -0.417, 3.737, 17.05], ["Ti", -0.35, 0.767, 17.04], ["Ti", 2.106, 2.189, 17.04], ["Ti", 1.307, 3.697, 19.258], ["Ti", 1.279, 0.785, 19.309], ["Ti", -1.251, 2.218, 19.253], ["Ti", -0.39, 3.675, 21.658], ["Ti", -0.414, 0.768, 21.714], ["Ti", 2.147, 2.243, 21.709], ["Ti", 1.241, 3.69, 23.927], ["Ti", 1.319, 0.729, 23.918], ["Ti", -1.22, 2.274, 23.928], ["Cu", 2.232, 3.698, 26.214], ["Cu", 3.323, 1.409, 26.21], ["Cu", -0.41, 3.694, 26.131], ["Cu", 0.8, 1.597, 26.204], ["Cu", 3.394, 0.02, 28.285], ["Cu", 2.122, 2.235, 28.29], ["Cu", 0.875, 0.055, 28.286], ["Cu", -0.432, 2.24, 28.284], ["Cu", 2.122, 0.769, 30.353], ["Cu", 0.848, 2.958, 30.351], ["Cu", -0.415, 0.766, 30.345], ["Cu", -1.684, 2.964, 30.352]]}, "run_times": ["r²SCAN relaxation of a bulk crystal, in our DFT code, 2 runs (1 to 2 atoms): 5 s each on 8 vCPUs (AMD EPYC).", "r²SCAN relaxation of the bulk crystals on their common plane lattice, in our DFT code (1 atoms): 19 s on 8 vCPUs (AMD EPYC).", "search for the stack's forms with the learned potentials PET-MAD-XS and PET-MAD, 2 runs (52 atoms): 222 to 231 s each on 16 vCPUs (AMD EPYC, Intel Xeon).", "r²SCAN relaxation of the stack, in our DFT code, 2 runs (51 to 52 atoms): 117 to 183 s each on 16 vCPUs (AMD EPYC).", "r²SCAN relaxation of the stack, in our DFT code, 4 runs (51 to 52 atoms): 15 to 28 s each on one H200.", "r²SCAN single point of a strained bulk crystal, in our DFT code (1 atoms): 17 s on 8 vCPUs (AMD EPYC).", "r²SCAN single point, in our DFT code, 3 runs (32 to 52 atoms): 34 to 39 s each on one H200.", "r²SCAN relaxation of one of the parted halves, in our DFT code, 2 runs (20 to 32 atoms): 38 to 171 s each on 8 vCPUs (AMD EPYC).", "r²SCAN single point, in our DFT code, 2 runs (20 to 32 atoms): 220 to 923 s each on 8 vCPUs (AMD EPYC).", "r²SCAN relaxation of one of the parted halves, in our DFT code (32 atoms): 140 s on 16 vCPUs (AMD EPYC).", "PBEsol relaxation of a bulk crystal, in our DFT code (1 atoms): 5 s on 8 vCPUs (AMD EPYC).", "PBEsol single point, in our DFT code, 2 runs (32 to 52 atoms): 18 to 23 s each on one H200.", "RPBE relaxation of a bulk crystal, in our DFT code (1 atoms): 5 s on 8 vCPUs (AMD EPYC).", "RPBE single point, in our DFT code, 2 runs (32 to 52 atoms): 16 to 30 s each on one H200.", "PBEsol single point, in our DFT code (20 atoms): 140 s on 8 vCPUs (AMD EPYC).", "RPBE single point, in our DFT code (20 atoms): 157 s on 8 vCPUs (AMD EPYC).", "r²SCAN transmission in our DFT code, 2 runs (92 atoms): 36 to 37 s each on one H200.", "PBEsol transmission in our DFT code (92 atoms): 36 s on one H200.", "LAK transmission in our DFT code, 2 runs (92 atoms): 59 to 101 s each on one H200."]}